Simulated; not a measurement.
{"formula": "HoI2Br", "space_group": "C2/m", "property": "refractive index and optical absorption", "method": {"name": "r²SCAN+rVV10 by independent particles, moved to HSE06's gap, without excitons, local fields, phonons or spin–orbit coupling", "program": "our DFT code", "known_error": "We have no test with 4f electrons held in the core, and in our tests on 54 other crystals with direct gaps over 1.2 eV, it missed the refractive index measured below the gap by 3% on average."}, "notes": ["Local fields would lower the index and the absorption most for light polarised perpendicular to its layers. In our tests on four layered semiconductors, that index less the one within the layers was 0.2 to 0.6 too high, so a large birefringence may be half the real one, and a small one many times too small or of the wrong sign. If p, d or f levels of I form a band edge, spin–orbit coupling mixes them, which can brighten a weak or forbidden transition, though not one that parity forbids, and can shrink the spread between polarisations. The 4f electrons of Ho are held in the core, so every transition from or to them is missing, and the real crystal can absorb light below these onsets.", "The onsets share the error of HSE06's gap. In our tests on six semiconductors with 4f electrons in the core, HSE06's gap was narrower than the measured one, mostly an edge of absorption, by 0.35 eV on average and by up to 0.6.", "Coordinates of k are in the reciprocal axes of the conventional cell.", "The remaining notes are on the crystal's structure and ground state.", "Ho is calculated as trivalent, with its 4f electrons held in the core, so their moment and levels are left out. Its PAW file is pslibrary's, regenerated with an added f projector that was set by agreement with VASP.", "The gap in r²SCAN+rVV10 is usually too narrow, but the 4f levels that are left out, above all Pr's and Tb's, can really lie inside a wide gap, and make the real one narrower still.", "With spin–orbit coupling a gap in r²SCAN+rVV10 is usually too narrow, so it needn't be nearer the real one than the gap without.", "The ground state's values with spin–orbit coupling are our DFT code's without it, plus the changes that VASP finds in r²SCAN, since our DFT code can't add it with our PAW files that hold 4f electrons in the core."], "caution": "Some of these results are doubtful; see the notes after them.", "values": {"refractive_index_at_long_wavelengths": 2.01, "electronic_permittivity": 4.03, "refractive_index_at_589_nm": 2.08, "refractive_index_at_589_nm_by_polarisation": {"at 42° from c": 2.04, "along b": 2.07, "at 23° from a": 2.13}, "birefringence_at_long_wavelengths": 0.071, "birefringence_at_589_nm": 0.088, "abbe_number": 19, "onset_of_direct_absorption_at_1_per_μm_eV": 4.13, "onset_above_band_gap_eV": 0.43, "onset_of_direct_absorption_at_10_per_μm_eV": 4.36, "direct_absorption_at_589_nm_per_μm": 0, "efficiency_of_an_ideal_solar_cell_0.5_μm_thick_by_direct_absorption_percent": 0.0}, "structure": {"cell": {"a": 7.419, "b": 12.481, "c": 7.296, "beta": 109.05}, "sites": [["Ho", "4g", 0, 0.1629, 0], ["I", "8j", 0.2488, 0.1689, 0.748], ["Br", "4i", 0.2144, 0, 0.2303]], "relaxed_in": "r²SCAN+rVV10", "starting_structure": "a calculated one from the Open Quantum Materials Database"}, "ground_state": {"method": "r²SCAN+rVV10", "program": "our DFT code", "energy_above_hull_meV_per_atom": 9, "magnetic_order_without_4f_moments": "none"}, "notes_on_the_results": {"notes": ["Every transition is moved up by 0.59 eV, which makes the least direct gap 3.76 eV, as in HSE06. The band gap in HSE06 is 3.70 eV, and without phonons nothing is absorbed between the two.", "The transition across r²SCAN+rVV10's least direct gap, at the zone-boundary point k = (0, 1, 0), is forbidden or nearly so: its Kane energy 2|p|²/m is under 0.01 eV. The first transition at that point whose mean Kane energy is 1 eV or more lies 0.92 eV higher.", "Direct absorption that is under 1 per μm, but can still matter in a thick piece, begins at the least direct gap of 3.76 eV.", "Some polarisation reaches 1 per μm at 4.10 eV, and at 4.28 eV all of them do, a spread of 0.18 eV. The first polarisation lies at 17° from c and the last along b, 90° apart.", "Up to 11 eV, the mean ε₂, smoothed by 0.1 eV, has peaks of 5.1 at 4.9 eV and 5.8 at 8.6 eV.", "Spin–orbit coupling, which is left out, narrows the least direct gap by an estimated 0.14 eV, and may move the onsets by as much.", "The remaining notes are on the crystal's structure and ground state.", "The ground state's band edges weren't searched for again with spin–orbit coupling, so its gap with that may be too wide."]}, "run_times": {"this_property": ["Our DFT code, HSE06 single point with band energies (8 atoms, 3×3×3 k-mesh, bands at 5 k-points): 86 s on 16 vCPUs (Intel Xeon).", "Our DFT code, r²SCAN+rVV10 single point with independent-particle optics (8 atoms, 60 k-points, 30-point k-mesh for the optics, 116 bands, k·p interpolation between the k-points): 90 s on 4 vCPUs (Intel Xeon).", "Our DFT code, r²SCAN+rVV10 single point with independent-particle optics (8 atoms, 60 k-points, 1 k-point for the optics, 32 empty bands): 41 s on 4 vCPUs (Intel Xeon).", "Together these used 32 vCPU-minutes."]}}